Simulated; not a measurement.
{"formula": "ScNb2O6", "space_group": "P2_1/c", "property": "electric field gradients and quadrupole couplings", "method": {"name": "r²SCAN", "program": "dft", "known_error": "In our tests on 74 crystals, none a known magnet or with a U, 83 quadrupole couplings lay typically 10% from the measured ones, but small ones can be far off, and in four salts with nearly degenerate d orbitals Fe's Mössbauer splittings were mostly 1.6 to 3 times too large."}, "notes": ["The gradients are for atoms at rest. Vzz is the tensor's principal value of largest size. A coupling is the size of eQVzz/h, for the isotope's tabulated quadrupole moment Q (Stone, IAEA, INDC(NDS)-0833, 2021). A site's number counts its element's sites in the structure's order.", "The gradients are those of the magnetic state, whose order, uneven filling of the orbitals or slight distortion can give a site a gradient or an asymmetry that the structure's symmetry forbids. Where it makes a site's atoms differ, the largest is given. An NQR line leaves out the hyperfine field of that order, which would split it.", "The remaining notes are on the crystal's structure and ground state.", "Without a U, r²SCAN can turn an insulating oxide or halide with moments into a metal.", "r²SCAN can give a metal moments that are too large, or that the real one lacks, and can choose the wrong order."], "caution": "Some of these results are doubtful; see the notes after them.", "values": {"sites": {"Sc": {"Vzz_1e21_V_per_m2": 3.7, "asymmetry": 0.2, "isotope": "45Sc", "quadrupole_coupling_size_MHz": 19.7, "highest_NQR_line_MHz": 4.2}, "Nb": {"Vzz_1e21_V_per_m2": -2.91, "asymmetry": 0.43, "Vzz_axis": "at 30° to its shortest bond (to O)", "isotope": "93Nb", "quadrupole_coupling_size_MHz": 22.5, "highest_NQR_line_MHz": 3.7}, "O1": {"Vzz_1e21_V_per_m2": 1.25, "asymmetry": 0.68, "isotope": "17O", "quadrupole_coupling_size_MHz": 0.776, "highest_NQR_line_MHz": 0.216}, "O2": {"Vzz_1e21_V_per_m2": -1.72, "asymmetry": 0.83, "isotope": "17O", "quadrupole_coupling_size_MHz": 1.06, "highest_NQR_line_MHz": 0.289}, "O3": {"Vzz_1e21_V_per_m2": 2.61, "asymmetry": 0.94, "isotope": "17O", "quadrupole_coupling_size_MHz": 1.61, "highest_NQR_line_MHz": 0.431}}}, "structure": {"cell": {"a": 7.879, "b": 4.77, "c": 5.702, "beta": 94.07}, "sites": [["Sc", "2a", 0, 0, 0], ["Nb", "4e", 0.3274, 0.0048, 0.3433], ["O", "4e", 0.1099, 0.1883, 0.3058], ["O", "4e", 0.244, 0.7057, 0.5552], ["O", "4e", 0.4377, 0.1971, 0.639]], "relaxed_in": "r²SCAN", "starting_structure": "a calculated one from the Open Quantum Materials Database"}, "ground_state": {"method": "r²SCAN", "program": "dft", "energy_above_hull_meV_per_atom": 46, "magnetic_order": "ferromagnetic", "kind_of_order_is_decided_in_this_method": false}, "notes_on_the_results": {"notes": ["By Löwdin's projections, Nb's d orbitals hold 3.10 electrons, and dxy + dx²−y² − (dxz + dyz)/2 − dz² is +0.11, with z along the axis of Vzz. These counts move charge from anions to cations, so they compare only between sites with like neighbours, and to about 0.03 electron. A positive imbalance makes Vzz more positive, but uneven p orbitals, which aren't counted, often outweigh it.", "At Sc, O1, O2 and O3, a coarser mesh of k-points may change the gradient by up to a quarter, or by 0.04 × 10²¹ V/m² where it is small.", "Where the asymmetry is near 1, Vzz's sign and axis say little.", "The remaining notes are on the crystal's structure and ground state.", "The magnetic order is undecided, since the lowest states are too close to rank with confidence."]}, "run_times": {"this_property": ["r²SCAN single point with electric field gradients, 2 runs (18 atoms, spin-polarised): 56 s (420 k-points) and 91 s (864 k-points) on 16 vCPUs (AMD EPYC).", "r²SCAN single point (18 atoms, 448 k-points, spin-polarised): 61 s on 16 vCPUs (AMD EPYC).", "Together these used 55 vCPU-minutes."]}}